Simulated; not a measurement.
{"formula": "CaPdTe", "space_group": "P6_3/mmc", "property": "dielectric response", "method": {"name": "r²SCAN perturbation theory, at 0 K", "program": "dft", "known_error": "In our tests against measurements, in r²SCAN, electronic permittivities were typically 5% off (81 crystals)."}, "notes": ["HSE06, or a U, can also open a gap in a crystal that is really a metal, and an insulator's response then doesn't apply to it.", "The remaining notes are on the crystal's structure and ground state.", "The ground state's two gaps alone don't show whether spin–orbit coupling has inverted the bands."], "caution": "The crystal's structure or ground state is in some doubt; see the notes after the results.", "values": {"static_permittivity": null, "electronic_permittivity": null, "ionic_permittivity": null, "refractive_index": null, "principal_refractive_indices": null, "birefringence": null, "reflectance_below_the_gap": null, "electronic_polarisability_Å3_per_formula_unit": null, "static_permittivity_tensor": null, "electronic_permittivity_tensor": null, "born_charges_e": null, "infrared_active_frequencies_cm-1": null, "permittivity_that_each_adds": null, "other_optical_frequencies_cm-1": null, "highest_polar_longitudinal_frequency_cm-1": null}, "structure": {"cell": {"a": 4.58, "c": 7.959}, "sites": [["Ca", "2a", 0, 0, 0], ["Pd", "2c", "1/3", "2/3", 0.25], ["Te", "2d", "1/3", "2/3", 0.75]], "relaxed_in": "r²SCAN", "starting_structure": "a calculated one, made by putting other elements into a structure from the Materials Project or the Crystallography Open Database and relaxing it with the learned potential PET-OMat"}, "ground_state": {"method": "r²SCAN", "program": "dft", "energy_above_hull_meV_per_atom": 79, "magnetic_order": "none"}, "notes_on_the_results": {"notes": ["No permittivity is given. In r²SCAN the crystal has no gap, so it screens a steady field completely.", "The crystal has no gap in r²SCAN, and a separate run found one of 0.23 eV in HSE06. Band gap in HSE06, with spin–orbit coupling: 0.11 eV, against 0.23 eV without it.", "The remaining notes are on the crystal's structure and ground state.", "The ground state's bands, in r²SCAN, touch or overlap only slightly, and that functional can close a real gap."]}}